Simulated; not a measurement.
{"formula": "Sc3RhGa3Si2", "space_group": "P-62m", "property": "orbital make-up of the electronic states", "method": {"name": "r²SCAN, with Löwdin's projections of the states", "program": "our DFT code", "known_error": "In our tests on 61 crystals, our DFT code and VASP agreed within 0.05 eV on a centre and 1 point on a share nine times in ten, but another choice of orbitals often changes a share by 10 to 60% of itself, and typically moves a centre by 0.1 eV, or by 0.3 for an early metal's d and 0.7 for a metal's p."}, "notes": ["Our DFT code projects the states on free atoms' orbitals, made orthogonal by Löwdin's method, and our own script averages over energy, so counts and shares are approximate.", "A shell's centre is the mean energy of the middle 80% of its filled states, over all its element's atoms, and its marks are the means around their 10% and 90% points. Its count includes its share of the bonds, so a formally empty shell has one too.", "Energies are from the Fermi level, and states are counted down to −12 eV, or −17 for Sc 3d, Ga 4s, Ga 4p and Si 3p. A shell may have gaps between its marks, so its centre is a mean and needn't be a level. Weight in a distant band can pull a mark far out, and the centre too.", "Densities of states are of both spins, and are converged to about 5%, except beside narrow peaks and in dips. Those at the Fermi level are averaged over about 0.1 eV, so beside a steep edge they take in its tail.", "The rest of the states lies in shells that aren't named, such as most elements' outer s, or in no orbital, as between the atoms. Most metals' empty p shells aren't projected on, so their neighbours' counts and shares take in part of that weight.", "The d shell of Sc is wide enough to take in part of the neighbours' states, so its weight in the filled states and at the Fermi level can be too high."], "values": {"filled_shells": {"Sc 3d": {"electrons_per_atom": 1.9, "centre_eV": -2.43, "lower_mark_eV": -6.6, "upper_mark_eV": -0.4}, "Rh 4d": {"electrons_per_atom": 8.4, "centre_eV": -3.08, "lower_mark_eV": -4.7, "upper_mark_eV": -1.8}, "Ga 4s": {"electrons_per_atom": 1.0, "centre_eV": -7.59, "lower_mark_eV": -10.6, "upper_mark_eV": -2.9}, "Ga 4p": {"electrons_per_atom": 2.3, "centre_eV": -4.05, "lower_mark_eV": -8.9, "upper_mark_eV": -1.1}, "Si 3p": {"electrons_per_atom": 3.1, "centre_eV": -3.57, "lower_mark_eV": -7.4, "upper_mark_eV": -1.6}}, "states_at_the_fermi_level_per_eV_per_atom": 0.27, "mean_states_per_eV_per_atom_in_ranges_from_the_fermi_level": {"−1.5 to 0 eV": 0.36, "−0.3 to 0 eV": 0.24, "0 to 0.3 eV": 0.32, "0 to 1.5 eV": 0.59}, "shares_at_the_fermi_level_percent": {"Sc 3d": 61, "Ga 4p": 16, "Rh 4d": 9, "Si 3p": 6, "Ga 4s": 1, "the rest": 7}, "states_at_the_fermi_level_per_eV_per_atom_of_its_element": {"Sc 3d": 0.48, "Rh 4d": 0.22, "Ga 4s": 0.012, "Ga 4p": 0.13, "Si 3p": 0.068}}, "structure": {"cell": {"a": 6.57, "c": 4.034}, "sites": [["Sc", "3f", 0.4168, 0, 0], ["Rh", "1a", 0, 0, 0], ["Ga", "3g", 0.7549, 0, 0.5], ["Si", "2d", "1/3", "2/3", 0.5]], "relaxed_in": "r²SCAN", "starting_structure": "a calculated one from the Alexandria database"}, "ground_state": {"method": "r²SCAN", "program": "our DFT code", "energy_above_hull_meV_per_atom": 0, "magnetic_order": "none"}, "notes_on_the_results": {"notes": ["Within 1.5 eV of the Fermi level the density of states, per eV and atom and averaged over about 0.1 eV, is highest (0.92) at +1.25 eV. Within 1.5 eV of the Fermi level it is lowest (0.21) at −0.70 eV."]}, "run_times": {"this_property": ["Our DFT code, r²SCAN single point with density of states (9 atoms, 324 k-points, 2,304-point k-mesh for the density of states): 18 s on 16 vCPUs (AMD EPYC)."]}}